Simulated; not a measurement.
{"series": "Scattering at Rh2Si(010), under a thin layer or a sheet", "what_changes": "the layer", "about": "These values are gathered from the members' own records, and the series may have further members that aren't given here. A pair of members is compared in the methods that have both. The methods disagree on it if two put it in opposite orders, each by more than any stated margin, and it's otherwise too close to tell if one is within that margin. Signs are counted likewise. A percentage is null where the mean size is within the margin. Agreement between methods doesn't show that they're right.", "quantities": [{"quantity": "drift_lost", "methods_and_checks": ["Plane-wave PAW DFT in the DFT code gave the probabilities with which the face reflects each Bloch state at the Fermi level of a half-infinite crystal into each other one. Boltzmann's equation then gave what that costs a current along the face, with the crystal's own band velocities and one mean free path for all states. Nothing is fitted. Structures were relaxed in r²SCAN (with rVV10 under a sheet), in cells about 1 nm wide, but for steps and ordered layers. A learned potential first relaxed any defects and roughness, and annealed or melted any cover that was laid at random, which may have ordered. All methods share those structures. Faces and their endings were chosen by their geometry, and not by their energies. drift_lost is 0 for a face that keeps every electron's velocity along it, and 1 for a diffuse one, and it passes 1 where electrons are turned back. One minus it is the specularity that gives a thick film the same resistivity under Fuchs' boundary condition on this crystal's own Fermi surface. That isn't the one that the free-electron formula would fit, nor the share that keeps its wavevector. The added resistivity times the thickness is for one such face on a film that is much thicker than the mean free path, and doesn't depend on that path. Both are means over the current's directions in the face, unless one is named. A point defect's cross-section is the rise in drift_lost over the flat bare face's, times the area for each defect. The atoms are frozen. Left out are roughness on scales beyond the cell, any conduction by surface states or by a covering layer itself, collisions while an electron lingers at the face, and a thin film's own quantised bands. This method missed its lab check. The main method differed from 14 measured rises in resistivity of thin single-crystal films, of 6 elemental metals, by a factor of 1.8 on average (all too low), with a guessed roughness or cover and the other face diffuse. In the one magnet it was over fourfold too low. It differed from 12 measured effects of covering or roughening a face by a factor of 2.0 on average, and on differences between one metal's covers did hardly better than predicting none. Nearly all of those measurements are from one laboratory. No compound has a firm check. Earlier calculations of scattering at faces missed too. For adsorbates in eight small cells, a cutoff of 570 eV, a thicker slab and a denser self-consistent mesh each moved drift_lost by at most 1.5%, four times the summed k-points by at most 3% (but one bare face's by 7%), and a deeper and finer relaxation by at most 6%. Cells 1.5 times as wide moved it by at most 3% for four rough faces and by +13% for an oxidised one, and raised four lone adsorbates' cross-sections by 0 to 23%. A smearing of 0.2 eV can itself change a face's reflections. Quantum wave packets, in tight-binding models fitted to DFT, were run on wide unrelaxed films 4 to 10 nm thick, with a lifetime of 15 fs. Their rise over the bulk's resistivity was the following multiple of this model's for the same finite film: 1.07 to 1.4 for rough Cu(111) and Cu(100), 1.4 to 1.6 for rough Rh(111), 1.6 to 2.4 for rough Mo(100), 0.8 to 0.9 for flat Cu(111), 1.2 to 1.3 for flat Rh(111), and 1.6 to 1.9 for flat Mo(100). On flat Cu(100) they gave a rise of 2 to 4%, where this model gives under 0.5%."], "members": [{"member": "flat and bare", "r²SCAN": 0.442, "PBEsol": 0.434, "LAK": 0.46}, {"member": "a thin quenched layer of Al2O3", "note": "Its own record has a doubt."}, {"member": "a thin quenched layer of SiO2", "note": "Its own record has a doubt."}, {"member": "a thin quenched layer of TiN", "note": "So thin a layer of TiN can crystallise as it cools, and its scattering then hangs on how its count of atoms fits the cell. Here one sample formed planes, of 18+18 atoms. Sample 1 of the layer is at least partly crystalline: in its most ordered slice of 16 heavy atoms, the strongest Bragg peak off the normal is 0.99 of the way from that of random places to a lattice's. Its own record has a further doubt."}]}]}